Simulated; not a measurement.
{"formula": "Rb3CoAg2H9", "space_group": "R-3m", "property": "orbital make-up of the electronic states", "method": {"name": "r²SCAN, with Löwdin's projections of the states", "program": "our DFT code", "known_error": "In our tests on 61 crystals, our DFT code and VASP agreed within 0.05 eV on a centre and 1 point on a share nine times in ten, but another choice of orbitals often changes a share by 10 to 60% of itself, and typically moves a centre by 0.1 eV, or by 0.3 for an early metal's d and 0.7 for a metal's p."}, "notes": ["Our DFT code projects the states on free atoms' orbitals, made orthogonal by Löwdin's method, and our own script averages over energy, so counts and shares are approximate.", "A shell's centre is the mean energy of the middle 80% of its filled states, over all its element's atoms, and its marks are the means around their 10% and 90% points. Its count includes its share of the bonds, so a formally empty shell has one too.", "Energies are from the Fermi level, and states are counted down to −12 eV, or −17 for Rb 4p. A shell may have gaps between its marks, so its centre is a mean and needn't be a level. Weight in a distant band can pull a mark far out, and the centre too.", "Densities of states are of both spins, and are converged to about 5%, except beside narrow peaks and in dips. Those at the Fermi level are averaged over about 0.1 eV, so beside a steep edge they take in its tail.", "The empty d shell of Rb isn't projected on, though those of Ca, Sr and Ba are. So the other atoms' figures take in part of that weight, and can read up to about a fifth higher than they would beside one of those three.", "The rest of the states lies in shells that aren't named, such as most elements' outer s, or in no orbital, as between the atoms. Most metals' empty p shells aren't projected on, so their neighbours' counts and shares take in part of that weight.", "These states are calculated without spin–orbit coupling, which would split Rb 4p."], "caution": "The crystal's structure or ground state is in some doubt; see the notes after the results.", "structure": {"cell": {"a": 5.869, "c": 21.473}, "sites": [["Rb", "3a", 0, 0, 0], ["Rb", "6c", 0, 0, 0.2149], ["Co", "3b", 0, 0, 0.5], ["Ag", "6c", 0, 0, 0.3776], ["H", "9e", 0.5, 0, 0], ["H", "18h", 0.1259, 0.8741, 0.5418]], "relaxed_in": "r²SCAN", "starting_structure": "a calculated one, made by putting other elements into a structure from the Materials Project or the Crystallography Open Database and relaxing it with the learned potential PET-OMat"}, "values": {"filled_shells": {"Rb 4p": {"electrons_per_atom": 6.0, "centre_eV": -11.14, "lower_mark_eV": -11.6, "upper_mark_eV": -10.8}, "Co 3d": {"electrons_per_atom": 7.9, "centre_eV": -1.25, "lower_mark_eV": -3.8, "upper_mark_eV": -0.4}, "Ag 4d": {"electrons_per_atom": 9.8, "centre_eV": -4.15, "lower_mark_eV": -5.5, "upper_mark_eV": -2.3}, "H 1s": {"electrons_per_atom": 1.4, "centre_eV": -3.52, "lower_mark_eV": -6.2, "upper_mark_eV": -1.0}}, "states_at_the_fermi_level_per_eV_per_atom": 0.19, "mean_states_per_eV_per_atom_in_ranges_from_the_fermi_level": {"−1.5 to 0 eV": 0.4, "−0.3 to 0 eV": 0.18, "0 to 0.3 eV": 0.21, "0 to 1.5 eV": 0.044}, "shares_at_the_fermi_level_percent": {"H 1s": 45, "Co 3d": 26, "Ag 4d": 22, "the rest": 7}, "states_at_the_fermi_level_per_eV_per_atom_of_its_element": {"Co 3d": 0.75, "Ag 4d": 0.31, "H 1s": 0.14}}, "ground_state": {"method": "r²SCAN", "program": "our DFT code", "energy_above_hull_meV_per_atom": 83, "magnetic_order": "ferromagnetic"}, "notes_on_the_results": {"notes": ["Within 1.5 eV of the Fermi level the density of states, per eV and atom and averaged over about 0.1 eV, is highest (0.92) at −0.85 eV. It stays above half of that from −0.97 to −0.38 eV. Within 1.5 eV of the Fermi level it is lowest (0.000) at +1.15 eV.", "The remaining notes are on the crystal's structure and ground state.", "DFT often gives a metal weak moments that the real one lacks, so this one's may not be real."]}, "run_times": {"this_property": ["Our DFT code, r²SCAN single point with density of states (15 atoms, 7×7×7 k-mesh, 13×13×13 k-mesh for the density of states, spin-polarised): 56 s on 16 vCPUs (Intel Xeon)."]}}